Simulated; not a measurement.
{"formula": "RbBaPaS4", "space_group": "I4mm", "property": "Bader charges", "method": {"name": "r²SCAN+rVV10, with Bader's analysis of the density", "program": "our DFT code", "known_error": "In our tests on over 100 crystals, our DFT code's and VASP's mean charges of an element differed by 0.01 e in the median, and by about 0.3 e at most, in perchlorates, where our DFT code's match a calculation with all the electrons."}, "notes": ["A Bader charge is not an oxidation state: in a salt it's usually smaller, and in an alloy it also counts how the atoms share the space.", "Our own script averages the atoms' charges, and gives any maximum of the density on a bond between two like atoms of a non-metal or metalloid to those atoms.", "The values leave out spin–orbit coupling.", "The remaining notes are on the crystal's structure and ground state.", "Few compounds of Pa have been made, so a missing competing phase is likelier than usual.", "The gap in r²SCAN+rVV10 is typically 20 to 30% too narrow, by our tests.", "With spin–orbit coupling a gap in r²SCAN+rVV10 is usually too narrow, so it needn't be nearer the real one than the gap without."], "values": {"mean_charges_e": {"Rb": 0.83, "Ba": 1.56, "Pa": 2.32, "S": -1.18}, "mean_basin_volumes_Å3": {"Rb": 28.6, "Ba": 30.3, "Pa": 18.1, "S": 35.1}}, "structure": {"cell": {"a": 5.232, "c": 15.962}, "sites": [["Rb", "2a", 0, 0, 0], ["Ba", "2a", 0, 0, 0.2844], ["Pa", "2a", 0, 0, 0.6394], ["S", "2a", 0, 0, 0.4795], ["S", "2a", 0, 0, 0.8015], ["S", "4b", 0, 0.5, 0.1496]], "relaxed_in": "r²SCAN+rVV10", "starting_structure": "a calculated one from the Alexandria database"}, "ground_state": {"method": "r²SCAN+rVV10", "program": "our DFT code", "energy_above_hull_meV_per_atom": 22, "magnetic_order": "none"}, "run_times": {"this_property": ["Our DFT code, r²SCAN+rVV10 single point with Bader charges (7 atoms, 200 k-points): 39 s on 4 vCPUs (Intel Xeon)."]}}